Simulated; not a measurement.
{"formula": "MgSn3Br8", "space_group": "C222", "property": "effective masses", "method": {"name": "r²SCAN+rVV10 without spin–orbit coupling or phonons, as the bare bands' conductivity masses, averaged over each edge's carriers at 300 K", "program": "The DFT code and BoltzTraP2 26.3.1", "known_error": "In our tests against HSE06 with spin–orbit coupling, r²SCAN's mean masses were 8% off for the electrons of 12 semiconductors and 13% off for the holes of nine, which were mostly too light."}, "notes": ["A carrier's mass is the harmonic mean over directions.", "The distance to the next band is the least at one k-point, among the states within 0.1 eV of the edge.", "Spin–orbit coupling on its heavy atoms can change the masses markedly.", "Coordinates of k are in the reciprocal axes of the conventional cell.", "The remaining notes are on the crystal's structure and ground state.", "The gap of a halide in r²SCAN+rVV10 is typically 25 to 35% too narrow, by our tests.", "With spin–orbit coupling a gap in r²SCAN+rVV10 is usually too narrow, so it needn't be nearer the real one than the gap without."], "values": {"electron_mass_mₑ": 0.3, "electron_masses_by_direction_mₑ": {"along c": 0.2, "along a": 0.23, "along b": 2.2}, "electron_density_of_states_mass_mₑ": 0.57, "effective_density_of_conduction_states_at_300_K_per_cm3": 1.1e+19, "conduction_bottom_at": "zone-boundary point k = (0, 1, 0)", "distance_to_the_next_conduction_band_eV": 0.07, "hole_mass_mₑ": 0.22, "hole_masses_by_direction_mₑ": {"along c": 0.14, "along a": 0.15, "along b": 7.2}, "hole_density_of_states_mass_mₑ": 0.47, "effective_density_of_valence_states_at_300_K_per_cm3": 8.2e+18, "valence_top_at": "Γ", "distance_to_the_next_valence_band_eV": 1.21}, "structure": {"cell": {"a": 8.204, "b": 11.652, "c": 8.368}, "sites": [["Mg", "2a", 0, 0, 0], ["Sn", "2d", 0, 0, 0.5], ["Sn", "4k", 0.25, 0.25, 0.2461], ["Br", "4g", 0, 0.2305, 0], ["Br", "4h", 0, 0.2566, 0.5], ["Br", "8l", 0.2357, -0.0037, 0.2262]], "relaxed_in": "r²SCAN+rVV10", "starting_structure": "a calculated one from the Alexandria database"}, "ground_state": {"method": "r²SCAN+rVV10", "program": "dft", "energy_above_hull_meV_per_atom": 58, "magnetic_order": "none"}, "run_times": {"this_property": ["r²SCAN+rVV10 single point with band energies, 6 runs (12 atoms, 36 k-points): from 8 s (bands at 32 k-points) to 64 s (bands at 320 k-points) on 16 vCPUs (Intel Xeon), summing to 3.4 min.", "BoltzTraP2, band interpolation and Boltzmann transport (12 atoms, 3 bands, 681 irreducible k-points): 15 s on 4 vCPUs (AMD EPYC).", "Together these used 55 vCPU-minutes."]}}